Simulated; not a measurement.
{"formula": "Ba2InTiS5", "space_group": "Cmc2_1", "property": "a calculation that gave no result", "of": {"calculation": "magnetocrystalline anisotropy", "settings": {"functional": "r2SCAN", "self-consistent": false}}, "method": {"name": "magnetocrystalline anisotropy, for the crystal as relaxed in r²SCAN+rVV10", "program": "dft"}, "notes": ["The remaining notes are on the crystal's structure and ground state.", "Without a U, the gap in r²SCAN+rVV10 of a compound with moments on an open d shell can be several times too narrow.", "r²SCAN+rVV10 can choose the wrong magnetic order, or give one to a crystal that really has none."], "structure": {"cell": {"a": 4.032, "b": 17.67, "c": 12.64}, "sites": [["Ba", "4a", 0, 0.1189, 0], ["Ba", "4a", 0, 0.1391, 0.3855], ["In", "4a", 0, 0.4459, 0.2423], ["Ti", "4a", 0, 0.2164, 0.6698], ["S", "4a", 0, 0.0561, 0.631], ["S", "4a", 0, 0.2901, 0.0493], ["S", "4a", 0, 0.31, 0.3066], ["S", "4a", 0, 0.3477, 0.6873], ["S", "4a", 0, 0.4948, 0.9129]], "relaxed_in": "r²SCAN+rVV10", "starting_structure": "a calculated one from the Alexandria database"}, "ground_state": {"method": "r²SCAN+rVV10", "program": "dft", "energy_above_hull_meV_per_atom": 50, "magnetic_order": "antiferromagnetic"}, "notes_on_the_results": {"notes": ["The anisotropy is not settled, since the spins' response to spin–orbit coupling could not be solved in second variation. Self-consistent runs, which don't need that response, weren't made."]}, "run_times": {"this_calculation": ["r²SCAN single point with force-theorem magnetic anisotropy, stopped by an error (18 atoms, 60 k-points, spin-polarised): 2.5 min on 16 vCPUs (AMD EPYC).", "r²SCAN single point (18 atoms, 60 k-points, spin-polarised): 45 s on 16 vCPUs (AMD EPYC).", "pymatgen, Ewald sums of magnetic dipoles: 2 s on 4 vCPUs (AMD EPYC).", "Together these used 52 vCPU-minutes."]}}